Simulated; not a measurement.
{"formula": "Ce4NS3Cl3", "space_group": "Cmc2_1", "property": "orbital make-up of the electronic states", "method": {"name": "r²SCAN, with Löwdin's projections of the states", "program": "our DFT code", "known_error": "In our tests on 61 crystals, our DFT code and VASP agreed within 0.05 eV on a centre and 1 point on a share nine times in ten, but another choice of orbitals often changes a share by 10 to 60% of itself, and typically moves a centre by 0.1 eV, or by 0.3 for an early metal's d and 0.7 for a metal's p."}, "notes": ["Our DFT code projects the states on free atoms' orbitals, made orthogonal by Löwdin's method, and our own script averages over energy, so counts and shares are approximate.", "The remaining notes are on the crystal's structure and ground state.", "r²SCAN leaves the 4f electron of trivalent Ce at the Fermi level, which can make an insulator a metal. A partly filled 4f shell has several states in r²SCAN, and a calculation can end in one that is up to 0.1 eV per atom above the lowest.", "r²SCAN can choose the wrong magnetic order, or give one to a crystal that really has none."], "caution": "The crystal's structure or ground state is in some doubt; see the notes after the results.", "structure": {"cell": {"a": 9.366, "b": 16.211, "c": 6.947}, "sites": [["Ce", "4a", 0, 0.1597, 0], ["Ce", "4a", 0, 0.2983, 0.4571], ["Ce", "8b", 0.1993, 0.1021, 0.4578], ["N", "4a", 0, 0.1668, 0.3437], ["S", "4a", 0, 0.0285, 0.7285], ["S", "8b", 0.2004, 0.2333, 0.7422], ["Cl", "4a", 0, 0.3721, 0.0707], ["Cl", "8b", 0.1966, 0.4344, 0.5655]], "relaxed_in": "r²SCAN", "starting_structure": "a calculated one from the Materials Project"}, "values": {"filled_shells": null, "shares_of_the_band_edges_percent": null}, "ground_state": {"method": "r²SCAN", "program": "our DFT code", "energy_above_hull_meV_per_atom": 0, "magnetic_order": "ferrimagnetic"}, "notes_on_the_results": {"notes": ["A run for this analysis departs from the ground state's: a moment differs by 1.87 μB. So one of the two isn't converged, or they are in different states. For that reason its figures, which follow, don't count as the crystal's values. Filled states per atom, of the shells that this analysis covers, with their centre, and in brackets their mean energies around the 10% and the 90% mark: Ce 5d, 1.3 electrons at −3.85 eV (−5.59 to −2.38); Ce 4f, 1.2 electrons at −0.37 eV (−2.79 to −0.01); N 2p, 3.8 electrons at −2.89 eV (−4.00 to −2.07); S 3p, 4.7 electrons at −3.07 eV (−4.43 to −2.13); Cl 3p, 5.4 electrons at −5.18 eV (−5.78 to −3.81). Energies are from the valence-band top, and states are counted down to −12 eV. A shell may have gaps between its marks, and a little weight in a distant band can pull either one far out. The d shell of Ce is wide enough to take in part of its neighbours' states, so its count can be too high.", "A run for this analysis departs from the ground state's: a moment differs by 1.87 μB. So one of the two isn't converged, or they are in different states. For that reason its figures, which follow, don't count as the crystal's values. States within 0.3 eV of the valence-band top: 98% Ce 4f, 1% Ce 5d, 1% Cl 3p and 1% S 3p. The highest filled state itself is 98% Ce 4f and 1% Cl 3p. States within 0.3 eV of the conduction-band bottom: 94% Ce 4f, 4% Ce 5d and 1% S 3p. The lowest empty state itself is 94% Ce 4f and 4% Ce 5d. The analysis covers only Ce 5d, Ce 4f, N 2p, S 3p and Cl 3p, so any other shell, such as the s of Ce, counts among the other orbitals, however large its part. The other spin's edge lies 0.05 eV below the top and 0.02 eV above the bottom. The top and the bottom have the same spin.", "The remaining notes are on the crystal's structure and ground state.", "The crystal's relaxation began in space group P6_3mc with 22 atoms in the primitive cell, and didn't keep that symmetry.", "Beside the open 4f shell of trivalent Ce, the gap in r²SCAN usually opens at the 4f levels, and one of this size was typically a third of HSE06's in our tests."]}, "run_times": {"this_property": ["Our DFT code, r²SCAN single point with density of states, with its SCF unconverged, 2 runs (22 atoms, 392-point k-mesh for the density of states, spin-polarised): 12 min (80 k-points) and 22 min (150 k-points) on 16 vCPUs (AMD EPYC).", "Our DFT code, r²SCAN single point with density of states, 2 runs (22 atoms, 392-point k-mesh for the density of states, spin-polarised): 44 min (80 k-points) and 62 min (150 k-points) on 32 vCPUs (AMD EPYC).", "Together these used 65 vCPU-hours."]}}